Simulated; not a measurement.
{"formula": "Fe2TiO4", "space_group": "Imma", "property": "relaxed structure and ground state", "method": {"name": "B3LYP", "program": "dft", "in_general": "The crystal is relaxed with density functional theory in a plane-wave PAW code, using B3LYP, a hybrid functional that was fitted to molecules, with a fifth of exact exchange, with spin. DFT starts from a learned potential's guess (PET-MAD or PET-OMat) where that lies near the starting structure, and from the starting structure too where the guess goes far. A few collinear magnetic orders are tried wherever a moment survives, and the relaxation keeps the starting symmetry unless such an order lowers it. All this is at 0 K, for perfectly ordered crystals, without zero-point energy, spin–orbit coupling, a Hubbard U or long-range dispersion forces. Here r²SCAN relaxes each crystal first and searches its magnetic orders. B3LYP then relaxes it again on a coarser k-mesh, and its energy is corrected to the usual mesh by the change that r²SCAN shows between the two. In HSE06, where we tested it, that leaves an error of about 2 meV per atom in an insulator, and up to 20 in a metal. Where both functionals give a crystal no moments and a gap of over 0.15 eV, and r²SCAN shows that the coarser mesh displaces its structure, that is corrected in the same way.", "caveats": ["The real crystal is a cubic inverse spinel, with Ti and Fe mixed on the octahedral sites. This is an ordered model of it, in Imma, whose a and b axes lie at 45° to the cube's."]}, "caution": "Some of these results are doubtful; see the notes after them.", "structure": {"cell": {"a": 5.924, "b": 6.001, "c": 8.933}, "sites": [["Fe", "4c", 0.25, 0.25, 0.25], ["Fe", "4e", 0, 0.25, 0.6379], ["Ti", "4a", 0, 0, 0], ["O", "8h", 0, 0.006, 0.2181], ["O", "8i", 0.2239, 0.25, 0.0014]], "relaxed_in": "B3LYP", "starting_structure": "a guess, made by putting its elements into the structure of NiFe2O4 from the Materials Project", "before_relaxation": {"space_group": "Imma", "cell": {"a": 6.054, "b": 6.057, "c": 8.507}, "sites": [["Fe", "4c", 0.25, 0.25, 0.25], ["Fe", "4e", 0, 0.25, 0.6225], ["Ti", "4a", 0, 0, 0], ["O", "8h", 0, 0.0135, 0.2477], ["O", "8i", 0.2404, 0.25, 0.0084]]}}, "values": {"volume_Å3_per_atom": 11.34, "density_g_per_cm3": 4.68, "band_gap_eV": 1.61, "least_direct_gap_eV": 1.75, "magnetic_order": "ferrimagnetic", "net_spin_moment_μB_per_formula_unit": 0.0, "largest_atomic_spin_moment_μB": 3.42}, "notes_on_the_results": {"notes": ["Relaxed Fe₂TiO₄: space group Imma, 14 atoms in the primitive cell, 11.34 Å³ per atom, 4.68 g/cm³", "Neighbours: Fe1 has 6 O (4 at 2.10 and 2 at 2.23 Å) [FeO₆ octahedron, angles 79 to 101°]. Fe2 has 4 O (2 at 2.00 and 2 at 2.05 Å) [FeO₄ tetrahedron, angles 100 to 113°]. Ti has 6 O (2 at 1.95 and 4 at 2.00 Å) [TiO₆ octahedron, angles 83 to 97°]. O1 has 1 Ti at 1.95 Å and 3 Fe (1 at 2.00 and 2 at 2.10 Å). O2 has 2 Ti at 2.00 Å and 2 Fe at 2.05 and 2.23 Å. The shortest Fe–Fe distance is 2.96 Å, Ti–Ti 3.00 Å and Fe–Ti 3.07 Å.", "DFT ends in this structure both from the starting structure and from a learned potential's guess.", "Formation energy: −2.366 eV per atom, from ferromagnetic bcc Fe (space group Im-3m), hcp Ti (space group P6_3/mmc) and O₂ molecules.", "Magnetism: ferrimagnetic, with no net moment. Spins are parallel out to 2.96 Å, and opposed in all of the Fe1–Fe2 pairs at 3.49 Å and in none of the Fe2–Fe2 pairs at 3.58 Å. The moments within atomic spheres, whose radii are about 0.4 of each atom's shortest bond and so grow with it, are Fe1 3.42, Fe2 −3.31, O1 0.03 μB. r²SCAN's lowest order has no gap, so the orders were also searched in r²SCAN with a U, and its best with opposed spins was then relaxed in B3LYP, as were parallel spins. In B3LYP it lies 39 meV per Fe below them. In r²SCAN itself, the best order with opposed spins lies 15.7 meV per Fe below parallel spins.", "B3LYP began from r²SCAN's result, and ran on a coarser k-mesh. r²SCAN makes this crystal a metal, unlike B3LYP, so it can't correct the energy for that mesh, which may leave it off by a few meV per atom.", "r²SCAN had relaxed the crystal to 10.81 Å³ per atom.", "The first relaxation, in r²SCAN, ended with no gap, so B3LYP was also started from the starting structure. That start ended 62 meV per atom higher. The first one's result is given.", "Band gap (B3LYP): 1.61 eV, indirect, from the zone-boundary point k = (0, 0, 1) to Γ. Both edges belong to the minority spin. The least direct gap within one spin is 1.75 eV, at the zone-boundary point k = (0, 0, 1). Here k is in the reciprocal axes of the conventional cell. On this structure r²SCAN has no gap."]}, "run_times": {"this_calculation": ["The learned potential PET-OMat, first guess at the structure, which DFT may not use (14 atoms): 14 s on 4 vCPUs (AMD EPYC).", "r²SCAN single point, 22 runs (14 atoms): from 10 s (5×5×5 k-mesh, light settings) to 4.2 min (5×5×5 k-mesh, spin-polarised, light settings) on 4 vCPUs, summing to 18 min.", "r²SCAN single point, 31 runs (spin-polarised): from 16 s (28 atoms, 64 k-points, light settings) to 4.2 min (28 atoms, 288 k-points) on 16 vCPUs, summing to 35 min.", "r²SCAN relaxation, 6 runs (spin-polarised): from 82 s (14 atoms, 245 k-points, 7 steps) to 11 min (28 atoms, 150 k-points, 8 steps) on 16 vCPUs (Intel Xeon), summing to 31 min.", "r²SCAN+U single point, 37 runs: from 7 s (14 atoms, 48 k-points, spin-polarised, light settings) to 8.1 min (14 atoms, 4×4×4 k-mesh, spin-polarised, light settings) on 4 vCPUs, summing to 48 min.", "r²SCAN+U single point, 18 runs (spin-polarised): from 20 s (14 atoms, 245 k-points) to 3.6 min (28 atoms, 36 k-points, light settings) on 16 vCPUs, summing to 18 min.", "r²SCAN+U search for the lowest filling of the orbitals, 4 runs (14 atoms, 16 k-points, spin-polarised, light settings): 7 s to 4.8 min each on 4 vCPUs (Intel Xeon), summing to 7.3 min.", "B3LYP single point, 2 runs (28 atoms, 54 k-points, spin-polarised): 12 to 44 min each on 32 vCPUs (Intel Xeon).", "B3LYP single point, 12 runs (14 atoms, spin-polarised): from 2.6 min (5×5×5 k-mesh) to 25 min (108 k-points) on 16 vCPUs, summing to 1.7 h.", "PBEsol+U single point, 14 runs (spin-polarised): from 4 s to 77 s (both of those: 14 atoms, 16 k-points) on 4 vCPUs, summing to 5.4 min.", "PBEsol+U search for the lowest filling of the orbitals, 7 runs (spin-polarised, light settings): from 15 s to 8.4 min (both of those: 14 atoms, 16 k-points) on 4 vCPUs, summing to 21 min.", "B3LYP relaxation, 5 runs (14 atoms, spin-polarised): from 14 min to 59 min (both of those: 4×4×4 k-mesh, 8 steps) on 16 vCPUs (AMD EPYC), summing to 2.7 h.", "B3LYP relaxation (28 atoms, 54 k-points, spin-polarised, 10 steps): 1.7 h on 32 vCPUs (AMD EPYC).", "r²SCAN+U single point, with its SCF unconverged (28 atoms, 36 k-points, spin-polarised, light settings): 16 min on 4 vCPUs (Intel Xeon).", "r²SCAN single point with band energies (14 atoms, 576 k-points, bands at 225 k-points, spin-polarised): 52 s on 16 vCPUs (AMD EPYC).", "B3LYP single point with band energies, 2 runs (14 atoms, 5×5×5 k-mesh, bands at 6 k-points, spin-polarised): 4.0 to 4.6 min each on 16 vCPUs (AMD EPYC).", "Together these used 189 vCPU-hours."]}}